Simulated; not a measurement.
{"material": "amorphous Sb₅₀Se₅₀", "family": "selector and phase-change alloys", "design": {"base": "Se", "second": "Sb", "second_percent": 50, "third": null, "third_percent": 0, "fourth": null, "fourth_percent": 0}, "nominal_atomic_percent": {"Sb": 50.0, "Se": 50.0}, "method": "One cell of this glass, which learned potentials quenched from the melt and DFT then relaxed. One cell's values scatter about the glass's. The melts were cooled under a load, which was chosen to bring six trial glasses near their measured densities. So fast a quench leaves more disorder than a real glass has, and the composition may really crystallise or unmix. VASP then calculated the cells in r²SCAN+rVV10 at one k-point, without spin. A learned potential proposes how the ions follow a strain or a field, and directions in which it slides are pinned. That can leave one cell's modulus a fifth too high. The moduli are Voigt's averages, an upper bound. Neighbours are counted within 0.4 Å of the sum of their covalent radii but not across four-membered rings, and their means are over the atoms. The mean bond length averages each kind of bond's median. The formation energy is from the elements' crystals and molecules, with no correction. The electrons' responses are plain r²SCAN's. The spectrum is of independent electrons on a finer mesh, with the empty bands raised by HSE06's shift. Tauc's line is fitted where α is 100,000 to 400,000 per cm. The index is at 1550 nm, from that spectrum alone. The index leaves out the defects' absorption, below the Tauc gap or under 0.25 eV in r²SCAN. A nearly gapless cell's index can be a fifth from the others'.", "check_against_measurements": {"summary": "Against measurements on chalcogenide films and glasses, this method's mean error, and its root-mean-square error in a change, were: density 3% low and 4% (32 cases, and 1 with no value); Young's modulus 14% low and 20% (32 cases); index 7% high and 11% (18 cases); dielectric constant κ 4% high and 24% (8 cases, and 2 with no value); Tauc gap 22% low and 29% (27 cases). Over amorphous materials of all sorts, they were 1% high and 2% for 50 bond lengths, and 1% high and 13% for 53 coordination numbers. Between like materials the Tauc gap did no better than predicting no change. There were too few cases to judge dielectric constant κ. No formation energy or thermal conductivity was compared.", "properties": {"density": {"bar": "met", "least_change_taken_as_resolved": "10%"}, "Young's modulus": {"bar": "missed, with an error in a change of 20%, against a bar of 13% and 44% for predicting no change", "least_change_taken_as_resolved": "22%"}, "refractive index": {"bar": "missed, with an error in a change of 11%, against a bar of 3.5% and 22% for predicting no change", "least_change_taken_as_resolved": "13%"}, "mean bond length": {"bar": "missed, with an error in a change of 2.7% among films, against a bar of 2% and 22% for predicting no change", "least_change_taken_as_resolved": "4%"}, "mean coordination number": {"bar": "missed, with an error in a change of 13% (15% among films), against a bar of 10% and 69% for predicting no change", "least_change_taken_as_resolved": "17%"}}, "failed": {"Tauc gap, between like materials": "an error in a change of 29%, against a bar of 9% and 24% for predicting no change"}}, "atoms_in_the_cell": {"Sb": 50, "Se": 50}, "density_g_per_cm3": 5.366, "youngs_modulus_gpa": 19.188, "mean_coordination": 2.66, "mean_bond_length_angstrom": 2.692, "formation_energy_ev_per_atom": -0.121, "static_dielectric_constant": 27.444, "refractive_index": 3.927, "tauc_gap_ev": 0.943, "bulk_modulus_gpa": 18.033, "shear_modulus_gpa": 7.254, "electronic_dielectric_constant": 13.843, "hse06_gap_between_levels_at_gamma_ev": 0.965, "failures": [], "structure_from_the_learned_potential": {"cubic_cell_side_angstrom": 14.409, "positions_angstrom": {"Sb": [[14.02, 0.266, 14.231], [13.689, 10.345, 12.726], [1.206, 6.686, 5.226], [9.77, 2.435, 3.087], [4.118, 2.033, 10.8], [12.961, 3.572, 6.587], [5.338, 5.308, 4.825], [4.433, 9.125, 10.154], [2.722, 9.531, 7.825], [10.798, 10.736, 9.969], [13.377, 6.529, 1.429], [7.066, 2.052, 6.469], [6.481, 7.681, 8.743], [0.264, 11.922, 0.611], [8.771, 12.036, 13.893], [8.29, 11.292, 3.406], [1.466, 13.796, 11.291], [5.327, 4.477, 9.756], [6.917, 4.72, 12.189], [4.785, 13.267, 7.466], [3.109, 0.344, 4.753], [9.511, 5.322, 3.579], [4.972, 6.483, 13.511], [10.896, 8.405, 11.646], [5.267, 0.105, 1.308], [10.28, 8.346, 5.206], [0.695, 6.541, 11.58], [9.662, 2.16, 9.15], [13.556, 11.059, 5.686], [3.121, 7.148, 1.881], [4.165, 11.525, 13.309], [7.988, 7.48, 11.25], [5.143, 2.624, 13.457], [1.316, 2.332, 8.671], [0.664, 3.288, 2.813], [11.613, 3.447, 0.411], [7.586, 13.453, 10.407], [7.709, 10.058, 7.687], [9.758, 5.049, 9.404], [3.542, 6.546, 11.059], [10.485, 13.902, 5.818], [11.521, 13.976, 2.46], [13.157, 13.586, 8.503], [6.961, 10.271, 1.023], [5.778, 3.706, 2.466], [10.351, 9.434, 2.467], [7.908, 5.21, 1.157], [13.043, 7.075, 8.44], [12.198, 2.762, 12.036], [3.569, 10.899, 3.447]], "Se": [[10.493, 2.105, 5.84], [1.358, 8.553, 3.347], [7.869, 5.191, 5.599], [2.098, 11.229, 11.66], [9.88, 1.68, 11.665], [7.23, 1.773, 3.583], [1.146, 2.074, 5.293], [3.137, 10.092, 0.869], [13.623, 11.009, 8.295], [3.241, 13.743, 14.26], [1.714, 14.044, 8.673], [7.042, 2.129, 9.348], [11.685, 5.165, 11.115], [11.348, 9.764, 13.814], [14.021, 0.71, 2.386], [10.437, 13.446, 8.399], [3.476, 1.608, 2.531], [4.844, 10.811, 6.582], [6.367, 8.785, 12.747], [1.622, 2.809, 11.205], [5.407, 12.783, 3.325], [1.678, 12.612, 3.785], [11.038, 5.327, 7.106], [10.969, 10.891, 5.361], [11.063, 6.001, 0.342], [7.182, 13.753, 6.645], [3.376, 7.327, 6.702], [8.56, 8.239, 0.959], [0.528, 8.146, 13.646], [0.385, 5.191, 7.889], [8.913, 2.846, 0.438], [0.522, 8.439, 9.817], [5.404, 7.464, 3.055], [8.788, 13.408, 1.759], [0.052, 4.557, 0.18], [2.706, 5.045, 3.473], [13.15, 4.866, 3.693], [12.673, 11.604, 2.249], [13.436, 8.177, 6.108], [5.148, 12.702, 10.004], [13.305, 13.429, 11.281], [13.101, 13.783, 5.58], [7.036, 13.791, 12.943], [8.323, 10.961, 10.88], [3.289, 4.211, 14.1], [4.602, 2.614, 6.328], [13.06, 2.182, 8.83], [10.079, 8.876, 8.305], [7.711, 8.945, 5.285], [11.436, 0.048, 14.316]]}}, "structure_relaxed_by_dft": {"cubic_cell_side_angstrom": 14.591, "positions_angstrom": {"Sb": [[14.203, 14.325, 0.072], [14.057, 10.319, 13.0], [1.334, 6.703, 5.284], [9.89, 2.585, 3.064], [4.21, 2.064, 10.745], [13.277, 3.634, 6.74], [5.535, 5.549, 4.85], [4.514, 9.218, 10.393], [2.671, 9.397, 8.15], [11.017, 10.674, 9.958], [13.67, 6.456, 1.354], [7.195, 2.273, 6.433], [6.64, 8.008, 8.908], [14.525, 11.488, 1.115], [8.647, 12.179, 14.425], [8.258, 11.265, 3.803], [1.166, 13.958, 11.52], [5.556, 4.471, 9.775], [7.062, 4.676, 12.294], [5.017, 13.62, 7.547], [3.079, 0.517, 4.756], [9.809, 5.486, 3.618], [5.04, 6.402, 13.604], [11.181, 8.409, 11.761], [5.228, 0.253, 1.204], [10.558, 8.436, 5.982], [0.865, 6.622, 11.587], [9.788, 2.129, 9.252], [13.534, 11.178, 5.688], [3.235, 7.336, 2.02], [4.099, 11.831, 13.512], [8.148, 7.571, 11.43], [5.274, 2.572, 13.413], [1.407, 2.251, 8.835], [0.751, 3.214, 2.584], [11.77, 3.518, 0.347], [7.902, 13.513, 10.658], [7.367, 10.507, 7.638], [9.88, 5.006, 9.58], [3.717, 6.538, 11.08], [10.627, 14.157, 5.861], [11.187, 14.238, 2.348], [13.317, 13.687, 8.565], [6.828, 10.458, 1.382], [5.968, 3.996, 2.454], [10.353, 9.55, 2.779], [8.089, 5.534, 1.283], [13.201, 7.055, 8.538], [12.207, 2.688, 12.176], [3.441, 11.221, 3.421]], "Se": [[10.719, 2.153, 5.776], [1.408, 8.655, 3.471], [8.132, 5.478, 5.585], [2.224, 11.533, 11.706], [9.862, 1.672, 11.791], [7.35, 2.023, 3.552], [1.139, 2.228, 5.176], [2.787, 10.53, 0.867], [13.937, 11.152, 8.255], [3.192, 14.114, 14.308], [1.745, 14.197, 8.965], [7.166, 2.092, 9.311], [11.718, 5.143, 11.35], [11.683, 9.741, 13.919], [14.077, 0.808, 2.392], [10.62, 13.607, 8.443], [3.567, 1.766, 2.54], [4.998, 11.164, 6.603], [6.54, 8.694, 13.048], [1.783, 2.851, 11.347], [5.385, 12.949, 3.07], [1.584, 12.94, 3.896], [11.27, 5.306, 7.313], [10.937, 10.991, 5.87], [11.294, 6.089, 0.343], [7.269, 14.178, 6.416], [3.446, 7.306, 6.852], [8.836, 8.808, 0.842], [0.895, 8.157, 13.689], [0.452, 5.25, 8.037], [8.988, 3.177, 0.445], [0.619, 8.573, 9.83], [5.545, 7.748, 3.109], [8.654, 13.723, 1.962], [14.543, 4.462, 14.566], [2.842, 5.206, 3.55], [13.474, 4.837, 3.537], [12.038, 11.635, 2.298], [13.435, 8.162, 6.174], [5.53, 12.686, 9.952], [13.249, 13.271, 11.278], [13.213, 13.871, 5.585], [7.051, 13.827, 13.133], [8.738, 11.099, 11.19], [3.407, 4.101, 14.166], [4.722, 2.845, 6.257], [13.304, 2.186, 8.918], [10.099, 8.57, 8.568], [7.796, 9.091, 5.453], [11.592, 14.455, 14.386]]}}, "run_times": ["melt and quench on a learned NEP in LAMMPS, and an anneal on PET-MAD-S 1.6, 6 runs (100 atoms): 675 to 1,226 s each on 4 vCPUs (AMD EPYC, Intel Xeon).", "r²SCAN+rVV10 relaxation in VASP, 5 runs (100 atoms): 433 to 1,209 s each on 16 vCPUs (AMD EPYC, Intel Xeon).", "r²SCAN response to a field in VASP, 2 runs (100 atoms): 1,464 to 2,997 s each on 16 vCPUs (AMD EPYC, Intel Xeon).", "r²SCAN+rVV10 force constants in VASP, 2 runs (100 atoms): 423 to 739 s each on 16 vCPUs (AMD EPYC, Intel Xeon).", "r²SCAN+rVV10 elastic constants in VASP, 5 runs (100 atoms): 713 to 1,429 s each on 16 vCPUs (AMD EPYC, Intel Xeon).", "HSE06 levels in VASP, 3 runs (100 atoms): 148 to 236 s each on 16 vCPUs (AMD EPYC, Intel Xeon).", "r²SCAN optical spectrum in VASP, 3 runs (100 atoms): 549 to 749 s each on 16 vCPUs (AMD EPYC, Intel Xeon).", "r²SCAN response to a field in VASP, with no result: 5,948 s on 16 vCPUs (AMD EPYC)."]}